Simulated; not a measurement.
{"formula": "YCuZnAs2", "space_group": "P3m1", "property": "Seebeck coefficient against doping and temperature", "of": {"carriers": "holes"}, "method": {"name": "Boltzmann equation at a constant relaxation time, on HSE06's bands with spin–orbit coupling, as our own script fitted them to its levels and r²SCAN's", "program": "The DFT code and BoltzTraP2 26.3.1", "known_error": "In our tests on five undoped semimetals at 300 K, it had the wrong sign in two, and missed the measured coefficients by 8 to 79 μV/K, while it gave another, Fe₂VAl, a false gap of about 1 eV. In later tests with the DFT code on ScAs and WSi₂, whose bands overlap by over 1 eV, it had the right signs, and missed their small coefficients by up to 7 μV/K. In our tests on 16 doped crystals with gaps under 1 eV in r²SCAN, it missed 66 measured coefficients by 20 μV/K in the median, and nine in ten by under 70."}, "notes": ["BoltzTraP2 interpolated the bands from 483 k-points that symmetry leaves distinct, and misses further points near the edges by about 1 meV.", "The undoped values hang on the gap, and the coefficient above all on the assumption that electrons and holes have the same relaxation time. At 300 K they hold only for a perfect crystal, since a real one's defects can outnumber so few carriers.", "Each mass is that of one parabolic band with as many holes and the same conductivity or Seebeck coefficient. Those are of the holes alone, and count the undoped crystal's own among them.", "The values without an axis are for grains of all orientations side by side.", "While one sign of carrier conducts, the coefficient depends on how the relaxation time changes with energy, and not on its length. The second set of values has scattering in proportion to the density of states, which in doped crystals missed measurements by more, nearly always falling short, and sometimes had the wrong sign.", "Doping only moves the Fermi level in the static crystal's bands, which is crude at 10²¹ per cm³. Phonon drag and polarons are left out, and whether the crystal can be so doped or so heated isn't calculated."], "caution": "Some of these results are doubtful; see the notes after them.", "structure": {"cell": {"a": 4.092, "c": 6.717}, "sites": [["Y", "1a", 0, 0, 0], ["Cu", "1b", "1/3", "2/3", 0.3427], ["Zn", "1c", "2/3", "1/3", 0.6059], ["As", "1b", "1/3", "2/3", 0.731], ["As", "1c", "2/3", "1/3", 0.2377]], "relaxed_in": "r²SCAN", "starting_structure": "a calculated one from the Materials Project"}, "values": {"net_doping_per_cm3": [1e+18, 1e+19, 1e+20, 1e+21], "seebeck_coefficient_microvolt_per_K": {"300 K": [308, 155, 68, null], "600 K": [242, 264, 128, null], "900 K": [58, 211, 178, null]}, "seebeck_coefficient_with_scattering_by_density_of_states_microvolt_per_K": {"300 K": [217, 67, 28, null], "600 K": [284, 157, 57, null], "900 K": [206, 193, 90, null]}, "seebeck_coefficient_by_axis_microvolt_per_K": {"a": {"300 K": [301, 147, 64, null], "600 K": [238, 254, 122, null], "900 K": [30, 192, 172, null]}, "c": {"300 K": [340, 186, 76, null], "600 K": [256, 294, 140, null], "900 K": [140, 260, 191, null]}}, "conductivity_over_relaxation_time_1e18_per_ohm_m_s": {"300 K": [0.13, 1.1, 9.2, null], "600 K": [0.18, 1.0, 8.9, null], "900 K": [0.95, 1.3, 8.6, null]}, "conductivity_over_relaxation_time_by_axis_1e18_per_ohm_m_s": {"a": {"300 K": [0.16, 1.3, 9.8, null], "600 K": [0.21, 1.1, 9.3, null], "900 K": [1.1, 1.5, 9.0, null]}, "c": {"300 K": [0.067, 0.68, 8.0, null], "600 K": [0.13, 0.75, 7.9, null], "900 K": [0.72, 1.1, 7.8, null]}}, "undoped_seebeck_coefficient_microvolt_per_K": {"300 K": 133, "600 K": 50, "900 K": 30}, "undoped_seebeck_coefficient_with_scattering_by_density_of_states_microvolt_per_K": {"300 K": 576, "600 K": 290, "900 K": 204}, "undoped_seebeck_coefficient_by_axis_microvolt_per_K": {"a": {"300 K": 204, "600 K": 50, "900 K": 1}, "c": {"300 K": -106, "600 K": 48, "900 K": 116}}, "undoped_conductivity_over_relaxation_time_1e18_per_ohm_m_s": {"300 K": 0.0012, "600 K": 0.14, "900 K": 0.93}, "undoped_conductivity_over_relaxation_time_by_axis_1e18_per_ohm_m_s": {"a": {"300 K": 0.0014, "600 K": 0.16, "900 K": 1.0}, "c": {"300 K": 0.00084, "600 K": 0.1, "900 K": 0.7}}, "undoped_carriers_of_each_sign_per_cm3": {"300 K": 6000000000000000.0, "600 K": 8.2e+17, "900 K": 6.2e+18}, "fermi_level_below_the_valence_band_top_eV": {"300 K": [-0.02, 0.06, 0.21, null], "600 K": [-0.1, 0.01, 0.19, null], "900 K": [-0.1, -0.04, 0.16, null]}, "conductivity_mass_in_electron_masses": {"300 K": [0.22, 0.25, 0.31, null], "600 K": [0.27, 0.28, 0.32, null], "900 K": [0.3, 0.31, 0.33, null]}, "seebeck_mass_in_electron_masses": {"300 K": [0.23, 0.3, 0.5, null], "600 K": [0.36, 0.39, 0.53, null], "900 K": [0.48, 0.49, 0.57, null]}, "highest_power_factor_over_relaxation_time_1e10_W_per_m_K2_s": {"300 K": 5.1, "600 K": 18, "900 K": 37}, "doping_at_that_power_factor_per_cm3": {"300 K": 5e+20, "600 K": 6e+20, "900 K": 6e+20}, "seebeck_coefficient_at_that_power_factor_microvolt_per_K": {"300 K": 36, "600 K": 65, "900 K": 90}, "with_a_coefficient_of_at_least_100_microvolt_per_K": {"highest_power_factor_over_relaxation_time_1e10_W_per_m_K2_s": {"300 K": 3.9, "600 K": 16, "900 K": 37}, "doping_at_that_power_factor_per_cm3": {"300 K": 4e+19, "600 K": 2e+20, "900 K": 5e+20}, "seebeck_coefficient_at_that_power_factor_microvolt_per_K": {"300 K": 100, "600 K": 101, "900 K": 102}}, "gap_of_these_bands_eV": 0.37}, "ground_state": {"method": "r²SCAN", "program": "dft", "energy_above_hull_meV_per_atom": 9, "magnetic_order": "none"}, "notes_on_the_results": {"notes": ["The bands are r²SCAN's, corrected by a fit to HSE06's own levels at 44 k-points. Near the edges the fit misses a point that is left out of it by about 4 meV, on average.", "The bands have a gap of 0.37 eV, against a gap of 0.13 eV in r²SCAN with spin–orbit coupling.", "Within 0.3 eV of their top, the valence bands have maxima at Γ (one valley) and at Γ (one valley, 0.10 eV lower).", "The undoped crystal's own electrons and holes change the coefficient by 10 μV/K or more up to 10¹⁸ per cm³ at 600 K and up to 10¹⁹ at 900 K, and the second set's often at heavier doping and lower temperature too. Those values hang on the gap, and on giving electrons and holes the same relaxation time.", "A null Seebeck coefficient at one doping is where the Fermi level would lie over 0.5 eV beyond the gap, which wasn't calculated.", "The highest power factor is sought among the dopings of 10¹⁷ to 10²¹ per cm³ that give the coefficient the carriers' own sign, and leave the Fermi level within 0.5 eV of the gap. At 300, 600 and 900 K its coefficient is under 100 μV/K in size, so the carriers' own conduction of heat would leave a poor thermoelectric.", "The remaining notes are on the crystal's structure and ground state.", "In r²SCAN, a gap as narrow as this crystal's is often half the real one, or less."]}, "run_times": {"this_property": ["r²SCAN+SOC single point with band energies, 5 runs (5 atoms, 240 k-points): from 6 s (bands at 54 k-points) to 18 s (bands at 126 k-points) on 16 vCPUs, summing to 58 s.", "r²SCAN+SOC single point with band energies, 4 runs (5 atoms, 240 k-points): from 27 s (bands at 8 k-points) to 32 s (bands at 23 k-points) on 4 vCPUs (Intel Xeon), summing to 2.0 min.", "Gaussian-process model of a hybrid's correction to the bands, 3 runs: 2 s each on 4 vCPUs (AMD EPYC), summing to 6 s.", "HSE06+SOC single point with band energies, 2 runs (5 atoms, 75 k-points, light settings): 56 s (bands at 18 k-points) and 2.2 min (bands at 14 k-points) on 16 vCPUs.", "BoltzTraP2, band interpolation and Boltzmann transport (5 atoms, 10 bands, 483 irreducible k-points): 23 s on 4 vCPUs (AMD EPYC).", "BoltzTraP2, band interpolation and search for valleys (5 atoms, 10 bands, 483 irreducible k-points): 33 s on 4 vCPUs (AMD EPYC).", "Together these used 77 vCPU-minutes."]}}